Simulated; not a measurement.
{"formula": "BaZnCl4", "space_group": "Pnna", "property": "orbital make-up of the electronic states", "method": {"name": "r²SCAN+rVV10, with Löwdin's projections of the states", "program": "our DFT code", "known_error": "In our tests on 61 crystals, our DFT code and VASP agreed within 0.05 eV on a centre and 1 point on a share nine times in ten, but another choice of orbitals often changes a share by 10 to 60% of itself, and typically moves a centre by 0.1 eV, or by 0.3 for an early metal's d and 0.7 for a metal's p."}, "notes": ["Our DFT code projects the states on free atoms' orbitals, made orthogonal by Löwdin's method, and our own script averages over energy, so counts and shares are approximate.", "A shell's centre is the mean energy of the middle 80% of its filled states, over all its element's atoms, and its marks are the means around their 10% and 90% points. Its count includes its share of the bonds, so a formally empty shell has one too.", "In our tests against measurement (in arXiv:1505.05245 and arXiv:2007.11150), r²SCAN put the d states of Zn and Cd 1.6 to 3.2 eV too high.", "Energies are from the valence-band top, and states are counted down to −17 eV. A shell may have gaps between its marks, so its centre is a mean and needn't be a level. Weight in a distant band can pull a mark far out, and the centre too.", "The shares of the highest filled and the lowest empty state are means over any states that are degenerate with them. Those within 0.3 eV can differ, since a flatter band nearby can outweigh that state.", "The empty d shell of Ba is projected on for the shares, and not for the counts.", "The d shell of Ba is wide enough to take in part of the neighbours' states, so its weight in the filled states can be too high.", "These states are calculated without spin–orbit coupling, which would split Ba 5p.", "The remaining notes are on the crystal's structure and ground state.", "The gap of a halide in r²SCAN+rVV10 is typically 25 to 35% too narrow, by our tests."], "caution": "Some of these results are doubtful; see the notes after them.", "values": {"filled_shells": {"Ba 5p": {"electrons_per_atom": 6.0, "centre_eV": -10.48, "lower_mark_eV": -10.8, "upper_mark_eV": -10.3}, "Zn 3d": {"electrons_per_atom": 10.0, "centre_eV": -4.72, "lower_mark_eV": -4.9, "upper_mark_eV": -3.3}, "Cl 3p": {"electrons_per_atom": 5.7, "centre_eV": -1.2, "lower_mark_eV": -3.1, "upper_mark_eV": -0.3}}, "shares_within_0.3_eV_of_the_valence_band_top_percent": {"Cl 3p": 94, "Zn 3d": 4, "Ba 5d": 1, "the rest": 1}, "shares_within_0.3_eV_of_the_conduction_band_bottom_percent": {"Ba 5d": 12, "Cl 3p": 10, "the rest": 78}, "shares_of_the_highest_filled_state_percent": {"Cl 3p": 94, "Zn 3d": 5, "the rest": 1}, "shares_of_the_lowest_empty_state_percent": {"Ba 5d": 8, "Cl 3p": 8, "the rest": 84}}, "structure": {"cell": {"a": 7.237, "b": 9.762, "c": 9.485}, "sites": [["Ba", "4d", 0.1796, 0.25, 0.25], ["Zn", "4c", 0.25, 0, 0.6786], ["Cl", "8e", 0.0033, 0.5397, 0.314], ["Cl", "8e", 0.163, 0.685, 0.9486]], "relaxed_in": "r²SCAN+rVV10", "starting_structure": "a calculated one from the Materials Project"}, "ground_state": {"method": "r²SCAN+rVV10", "program": "our DFT code", "energy_above_hull_meV_per_atom": 0, "magnetic_order": "none"}, "notes_on_the_results": {"notes": ["The highest energy at which Ba 5p holds most of the states is −10.25 eV, and the next band begins 5.35 eV above that.", "The rest of the states lies in shells that aren't named, such as most elements' outer s, or in no orbital, as between the atoms. At the conduction-band bottom it is so large that the named shells are a poor description. Most metals' empty p shells aren't projected on, so their neighbours' counts and shares take in part of that weight."]}, "run_times": {"this_property": ["Our DFT code, r²SCAN+rVV10 single point with density of states, 2 runs (24 atoms, 36 k-points, 288-point k-mesh for the density of states): 49 to 60 s each on 16 vCPUs (AMD EPYC).", "Of these, the runs added for the analysis of the shells (methods run: r²SCAN+rVV10) used 16 vCPU-minutes.", "Of these, the runs added for the analysis of the band edges (methods run: r²SCAN+rVV10) used 13 vCPU-minutes.", "A calculation may also rest on runs that weren't added for it."]}}